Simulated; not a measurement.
{"formula": "Sr2CuRhO6", "space_group": "I4/m", "property": "electric field gradients and quadrupole couplings", "method": {"name": "r²SCAN", "program": "dft", "known_error": "In our tests on 74 crystals, none a known magnet or with a U, 83 quadrupole couplings lay typically 10% from the measured ones, but small ones can be far off, and in four salts with nearly degenerate d orbitals Fe's Mössbauer splittings were mostly 1.6 to 3 times too large."}, "notes": ["The gradients are for atoms at rest. Vzz is the tensor's principal value of largest size. A coupling is the size of eQVzz/h, for the isotope's tabulated quadrupole moment Q (Stone, IAEA, INDC(NDS)-0833, 2021). A site's number counts its element's sites in the structure's order.", "The gradients are those of the magnetic state, whose order, uneven filling of the orbitals or slight distortion can give a site a gradient or an asymmetry that the structure's symmetry forbids. Where it makes a site's atoms differ, the largest is given. An NQR line leaves out the hyperfine field of that order, which would split it.", "The remaining notes are on the crystal's structure and ground state.", "Without a U, r²SCAN can turn an insulating oxide or halide with moments into a metal.", "r²SCAN can give a metal moments that are too large, or that the real one lacks, and can choose the wrong order."], "caution": "Some of these results are doubtful; see the notes after them.", "values": {"sites": {"Sr": {"Vzz_1e21_V_per_m2": -5.15, "asymmetry": 0.0, "isotope": "87Sr", "quadrupole_coupling_size_MHz": 38.0, "highest_NQR_line_MHz": 6.33}, "Cu": {"Vzz_1e21_V_per_m2": -4.48, "asymmetry": 0.01, "Vzz_axis": "along c (towards a neighbouring O)", "isotope": "63Cu", "quadrupole_coupling_size_MHz": 23.8, "highest_NQR_line_MHz": 11.9}, "Rh": {"Vzz_1e21_V_per_m2": 5.35, "asymmetry": 0.01}, "O1": {"Vzz_1e21_V_per_m2": 11.7, "asymmetry": 0.0, "isotope": "17O", "quadrupole_coupling_size_MHz": 7.24, "highest_NQR_line_MHz": 2.17}, "O2": {"Vzz_1e21_V_per_m2": 11.1, "asymmetry": 0.01, "isotope": "17O", "quadrupole_coupling_size_MHz": 6.87, "highest_NQR_line_MHz": 2.06}}}, "structure": {"cell": {"a": 5.428, "c": 8.123}, "sites": [["Sr", "4d", 0, 0.5, 0.25], ["Cu", "2a", 0, 0, 0], ["Rh", "2b", 0, 0, 0.5], ["O", "4e", 0, 0, 0.2603], ["O", "8h", 0.203, 0.3005, 0]], "relaxed_in": "r²SCAN", "starting_structure": "a calculated one from the Alexandria database"}, "ground_state": {"method": "r²SCAN", "program": "dft", "energy_above_hull_meV_per_atom": 25, "magnetic_order": "ferromagnetic"}, "notes_on_the_results": {"notes": ["At Cu, a coarser mesh of k-points changes the gradient by 11%.", "By Löwdin's projections, Cu's d orbitals hold 9.16 electrons, and dxy + dx²−y² − (dxz + dyz)/2 − dz² is −0.23, with z along the axis of Vzz. These counts move charge from anions to cations, so they compare only between sites with like neighbours, and to about 0.03 electron. A positive imbalance makes Vzz more positive, but uneven p orbitals, which aren't counted, often outweigh it.", "At Sr, Rh, O1 and O2, a coarser mesh of k-points may change the gradient by up to a quarter, or by 0.04 × 10²¹ V/m² where it is small.", "The remaining notes are on the crystal's structure and ground state.", "The crystal's relaxation began in space group C2/m with 10 atoms in the primitive cell, and ended within 0.03 Å of the higher symmetry of space group I4/m.", "The ground state leaves out spin–orbit coupling, which is strong on Rh, and can change or remove the moments, and with them the order and any gap."]}, "run_times": {"this_property": ["r²SCAN single point with electric field gradients, 2 runs (20 atoms, spin-polarised): 2.0 min (768 k-points) and 3.2 min (360 k-points) on 16 vCPUs.", "r²SCAN single point (20 atoms, 360 k-points, spin-polarised): 69 s on 16 vCPUs (AMD EPYC).", "Together these used 1.7 vCPU-hours."]}}